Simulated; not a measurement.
{"formula": "Ti6IrZn5", "space_group": "Cmmm", "property": "relaxed structure and formation energy", "method": {"name": "r²SCAN", "program": "dft", "known_error": "On alloys and other crystals with few anions or none in our tests, it missed measured formation enthalpies by 0.05 eV per atom and volumes by 1.5% on average. Its competing phases and elements may have used any of our builds. Put on one zero, their energies agreed within 0.13 meV per atom in nine of ten, but about one magnetic run in fifty ended in another state."}, "notes": ["A learned potential took the relaxation's first steps, and DFT finished it. No distortion of lower symmetry was looked for, except any that an order of spins or orbitals brings, so the crystal may be unstable against one.", "The values with spin–orbit coupling rest on a further run, with no atom moved. All the others leave it out.", "The hull is built from a list of measured and predicted phases of these elements, in the same method. Most of those were relaxed by a learned potential and then loosely by DFT, which in a few left the potential's cell as it was.", "In our tests the cohesive energies of 22 transition metals missed by 0.4 eV per atom on average, and a compound carries its elements' errors in proportion.", "The states at the Fermi level are averaged over about 0.1 eV.", "A label such as Ti1 counts that element's sites, in the structure's order.", "The formation energy is relative to ω-Ti (lower in r²SCAN than its usual form), fcc Ir and hcp Zn.", "Our list of phases has no other structure of this formula, so none was compared."], "structure": {"cell": {"a": 4.385, "b": 13.172, "c": 6.278}, "sites": [["Ti", "4k", 0, 0, 0.2508], ["Ti", "8n", 0, 0.3349, 0.248], ["Ir", "2b", 0.5, 0, 0], ["Zn", "2c", 0.5, 0, 0.5], ["Zn", "4i", 0, 0.1671, 0], ["Zn", "4j", 0, 0.1698, 0.5]], "relaxed_in": "r²SCAN", "before_relaxation": {"source": "a calculated one from the Alexandria database", "space_group": "Cmmm", "cell": {"a": 4.415, "b": 13.261, "c": 6.323}, "sites": [["Ti", "4k", 0, 0, 0.2499], ["Ti", "8n", 0, 0.3354, 0.2474], ["Ir", "2b", 0.5, 0, 0], ["Zn", "2c", 0.5, 0, 0.5], ["Zn", "4i", 0, 0.1676, 0], ["Zn", "4j", 0, 0.1701, 0.5]]}}, "values": {"formation_energy_eV_per_atom": -0.355, "energy_above_hull_meV_per_atom": 44, "cohesive_energy_eV_per_atom": 3.9, "band_gap_eV": 0.0, "states_at_fermi_level_per_eV_per_atom": 0.56, "unenhanced_sommerfeld_coefficient_mJ_per_K2_per_mol_of_atoms": 1.32, "density_g_per_cm3": 7.38, "volume_Å3_per_atom": 15.11, "magnetic_order": "none", "formation_energy_with_spin_orbit_eV_per_atom": -0.356, "band_gap_with_spin_orbit_eV": 0.0, "states_at_fermi_level_with_spin_orbit_per_eV_per_atom": 0.55, "dimensions_of_bonding": 3, "is_polar": false, "nearest_neighbours_Å": {"Ti–Ir": 2.67, "Ti–Zn": 2.69}, "neighbours": {"Ti1": "6 Zn (2 at 2.69, 2 at 2.71 and 2 at 2.73 Å), 2 Ir at 2.70 Å and 6 Ti (4 at 3.09, 1 at 3.13 and 1 at 3.15 Å)", "Ti2": "1 Ir at 2.67 Å, 7 Zn (4 at 2.69 and 3 at 2.70 Å) and 6 Ti at 3.09 to 3.16 Å", "Ir": "8 Ti (4 at 2.67 and 4 at 2.70 Å) and 6 Zn (4 at 3.11 and 2 at 3.14 Å)", "Zn1": "8 Ti at 2.69 Å, 4 Zn at 3.13 Å and 2 Ir at 3.14 Å", "Zn2": "8 Ti (4 at 2.69, 2 at 2.70 and 2 at 2.71 Å), 4 Zn (2 at 3.09 and 2 at 3.14 Å) and 2 Ir at 3.11 Å", "Zn3": "8 Ti (2 at 2.69, 4 at 2.70 and 2 at 2.73 Å) and 6 Zn (2 at 3.04, 2 at 3.13 and 2 at 3.14 Å)"}, "lowest_mixture_of_other_formulas": [{"formula": "TiZn", "space_group": "P4/mmm", "share_of_atoms": 0.5, "formation_energy_eV_per_atom": -0.263, "structure_is_by_analogy": true}, {"formula": "Ti2Ir", "space_group": "I4/mmm", "share_of_atoms": 0.25, "formation_energy_eV_per_atom": -0.781, "structure_is_by_analogy": true}, {"formula": "TiZn2", "space_group": "P6_3/mmc", "share_of_atoms": 0.25, "formation_energy_eV_per_atom": -0.29, "structure_is_from": "the Materials Project"}], "energy_above_that_mixture_meV_per_atom": 44}, "notes_on_the_results": {"notes": ["No lower state came from starting with parallel or opposed spins."]}, "run_times": {"relaxation_and_ground_state": ["The learned potential PET-MAD, first guess at the structure, which DFT may not use (12 atoms): 16 s on 4 vCPUs (AMD EPYC).", "r²SCAN single point, 10 runs (12 atoms): from 10 s (200 k-points, light settings) to 81 s (200 k-points, spin-polarised, light settings) on 4 vCPUs, summing to 4.8 min.", "r²SCAN single point, 3 runs (spin-polarised, light settings): from 13 s (12 atoms, 200 k-points) to 24 s (24 atoms, 96 k-points) on 16 vCPUs (AMD EPYC), summing to 57 s.", "r²SCAN relaxation (12 atoms, 192 k-points, 6 steps): 12 s on 16 vCPUs (AMD EPYC).", "r²SCAN single point with band energies (12 atoms, 270 k-points, bands at 214 k-points): 13 s on 16 vCPUs (AMD EPYC).", "r²SCAN single point with density of states (12 atoms, 144 k-points, 1,152-point k-mesh for the density of states): 13 s on 16 vCPUs (AMD EPYC).", "r²SCAN+SOC single point with density of states (12 atoms, 144 k-points, 1,152-point k-mesh for the density of states): 43 s on 16 vCPUs (AMD EPYC).", "Together these used 57 vCPU-minutes."]}}